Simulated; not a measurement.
{"formula": "PdGa2Br8", "space_group": "C2/m", "property": "spin–orbit splittings at the band edges", "method": {"name": "r²SCAN with spin–orbit coupling", "program": "dft", "known_error": "In our tests on 11 semiconductors with no atom heavier than tellurium, r²SCAN's split-off energies were typically 5% under the measured ones (in Carrier and Wei, arXiv:cond-mat/0403409), while its gaps are usually too narrow, and its spin splittings have had only one test against measurement (Sakano et al., arXiv:1205.3005)."}, "notes": ["The bands, and so the gap, were made self-consistent with spin–orbit coupling, with no atom moved.", "The crystal has an inversion, which with time reversal keeps every level twofold, so no band's spins are split.", "Coordinates of k are in the reciprocal axes of the conventional cell."], "caution": "The crystal's structure or ground state is in some doubt; see the notes after the results.", "values": {"r²SCAN_gap_without_the_coupling_eV": 1.62, "r²SCAN_gap_with_the_coupling_eV": 1.58, "valence_top_at": "near k = (0.11, 0, 0.36)", "conduction_bottom_at": "zone-boundary point k = (0.5, 0.5, 0)", "valence_spin_splitting_meV": 0, "valence_spin_splitting_coefficient_α_eV_Å": 0, "conduction_spin_splitting_meV": 0, "conduction_spin_splitting_coefficient_α_eV_Å": 0}, "structure": {"cell": {"a": 12.584, "b": 7.721, "c": 7.033, "beta": 94.17}, "sites": [["Pd", "2a", 0, 0, 0], ["Ga", "4i", 0.2117, 0, 0.3354], ["Br", "4i", 0.1604, 0, 0.6419], ["Br", "4i", 0.3904, 0, 0.3084], ["Br", "8j", 0.1183, 0.2232, 0.1482]], "relaxed_in": "r²SCAN+rVV10", "starting_structure": "a measured one from the Crystallography Open Database"}, "ground_state": {"method": "r²SCAN+rVV10", "program": "dft", "energy_above_hull_meV_per_atom": 1, "magnetic_order": "none"}, "notes_on_the_results": {"notes": ["Without the coupling, neither edge is a threefold level that lies clear of the other bands, so no split-off energy is given.", "The remaining notes are on the crystal's structure and ground state.", "Its volume ends 7% smaller than in the measured structure from which it began. The calculation leaves out thermal and zero-point expansion.", "In our tests on crystals of molecules, so narrow a gap in r²SCAN+rVV10 was typically 25 to 40% narrower than HSE06's."]}, "run_times": {"this_property": ["r²SCAN single point, 2 runs (11 atoms): 9 s (30 k-points) and 19 s (135 k-points) on 4 vCPUs (AMD EPYC).", "r²SCAN single point with band energies, 2 runs (11 atoms, 30 k-points): 9 s (bands at 59 k-points) and 14 s (bands at 76 k-points) on 16 vCPUs (AMD EPYC).", "r²SCAN single point with band energies (11 atoms, 30 k-points, bands at 17 k-points): 13 s on 4 vCPUs (AMD EPYC).", "r²SCAN+SOC single point with band energies (11 atoms, 30 k-points, with a search for the band edges over many further k-points): 15 s on 16 vCPUs (AMD EPYC).", "Together these used 13 vCPU-minutes."]}}